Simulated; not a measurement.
{"formula": "Sr5Ta4O15", "space_group": "P-3c1", "property": "band gap under pressure", "method": {"name": "r²SCAN, from cells of slightly less and more volume with the shape and atoms relaxed, at 0 K", "program": "dft", "known_error": "In our tests of r²SCAN on nine mostly stiff crystals without moments, the gap's dE/d ln V was on average 1.0 eV from the measured one and its dE/dP 7 meV per GPa, though a soft crystal's error per GPa can be many times that."}, "notes": ["The slopes leave out spin–orbit coupling, which can change them.", "The remaining notes are on the crystal's structure and ground state.", "In a wide-gap oxide of Ti, V, Nb, Ta, Mo or W, the gap in r²SCAN is typically 0 to 15% below the measured edge of absorption, by our tests."], "caution": "Some of these results are doubtful; see the notes after them.", "values": {"gap_slope_with_pressure_meV_per_GPa": null, "gap_slope_with_log_volume_eV": null, "least_direct_gap_slope_with_log_volume_eV": null, "hydrostatic_bulk_modulus_GPa": 135}, "structure": {"cell": {"a": 5.661, "c": 23.057}, "sites": [["Sr", "2a", 0, 0, 0.25], ["Sr", "4d", "1/3", "2/3", 0.0281], ["Sr", "4d", "1/3", "2/3", 0.3601], ["Ta", "4c", 0, 0, 0.0921], ["Ta", "4d", "1/3", "2/3", 0.1978], ["O", "6f", 0.4594, 0, 0.25], ["O", "12g", 0.1012, 0.3317, 0.4439], ["O", "12g", 0.1209, 0.3304, 0.6546]], "relaxed_in": "r²SCAN", "starting_structure": "a calculated one from the Materials Project"}, "ground_state": {"method": "r²SCAN", "program": "dft", "energy_above_hull_meV_per_atom": 0, "band_gap_eV": 3.94, "band_gap_with_spin_orbit_eV": 3.84, "magnetic_order": "none"}, "notes_on_the_results": {"notes": ["With 2% less and more volume (steps of 0.02 in ln V), and the shape and atoms relaxed, the pressure changes by +2.81 and −2.59 GPa, which is a bulk modulus of 135 GPa. Each 1% of volume changes a by 0.25% and c by 0.50%.", "The r²SCAN gap changes by +3 meV when squeezed and by −12 meV when stretched. Those make no single slope. The squeezed side alone gives a dE/d ln V of −0.17 eV and the stretched side −0.60, and neither counts as a result.", "The least direct gap changes by −22 meV when squeezed and by −21 meV when stretched. Those make no single slope. The squeezed side alone gives a dE/d ln V of 1.10 eV and the stretched side −1.03, and neither counts as a result.", "The remaining notes are on the crystal's structure and ground state.", "Learned potentials relaxed some other structures of this formula and put them higher, and DFT didn't calculate them, so one may still be lower."]}, "run_times": {"this_property": ["r²SCAN relaxation in a fixed cell, 5 runs (48 atoms, 98 k-points): from 38 s (3 steps) to 64 s (7 steps) on 16 vCPUs (AMD EPYC), summing to 4.2 min.", "r²SCAN single point with band energies, 3 runs (48 atoms, 16 k-points, bands at 15 k-points): 14 to 17 s each on 16 vCPUs (AMD EPYC), summing to 46 s.", "Together these used 79 vCPU-minutes."]}}